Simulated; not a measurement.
{"formula": "Ca3SbP", "space_group": "Pnma", "property": "spin–orbit splittings at the band edges", "method": {"name": "r²SCAN with spin–orbit coupling", "program": "dft", "known_error": "In our tests on 11 semiconductors with no atom heavier than tellurium, r²SCAN's split-off energies were typically 5% under the measured ones (in Carrier and Wei, arXiv:cond-mat/0403409), while its gaps are usually too narrow, and its spin splittings have had only one test against measurement (Sakano et al., arXiv:1205.3005)."}, "notes": ["The bands, and so the gap, were made self-consistent with spin–orbit coupling, with no atom moved.", "The crystal has an inversion, which with time reversal keeps every level twofold, so no band's spins are split.", "The remaining notes are on the crystal's structure and ground state.", "The gap in r²SCAN+rVV10 is typically 20 to 30% too narrow, by our tests."], "caution": "Some of these results are doubtful; see the notes after them.", "values": {"r²SCAN_gap_without_the_coupling_eV": 1.51, "r²SCAN_gap_with_the_coupling_eV": 1.44, "valence_top_at": "Γ", "conduction_bottom_at": "Γ", "valence_spin_splitting_meV": 0, "valence_spin_splitting_coefficient_α_eV_Å": 0, "conduction_spin_splitting_meV": 0, "conduction_spin_splitting_coefficient_α_eV_Å": 0}, "structure": {"cell": {"a": 7.785, "b": 10.532, "c": 7.404}, "sites": [["Ca", "4c", 0.047, 0.25, 0.1109], ["Ca", "8d", 0.1965, 0.056, 0.6935], ["Sb", "4c", 0.4332, 0.25, 0.9813], ["P", "4a", 0, 0, 0]], "relaxed_in": "r²SCAN+rVV10", "starting_structure": "a calculated one from the Alexandria database"}, "ground_state": {"method": "r²SCAN+rVV10", "program": "dft", "energy_above_hull_meV_per_atom": 0, "magnetic_order": "none"}, "notes_on_the_results": {"notes": ["Without the coupling, the valence edge at Γ has three levels within 234 meV. With it, the second pair of levels there lies 113 meV lower than the first, and the third 370 meV lower. The closest fit to one threefold level has a split-off energy of 255 meV. That doesn't count as a value, since without the coupling another level lies only 202 meV beyond them, and may be among those pairs.", "Without the coupling, the conduction edge isn't a threefold level that lies clear of the other bands, so it gets no split-off energy."]}, "run_times": {"this_property": ["r²SCAN single point, 2 runs (20 atoms): 17 s (3×3×3 k-mesh) and 37 s (72 k-points) on 4 vCPUs (AMD EPYC).", "r²SCAN single point with band energies (20 atoms, 3×3×3 k-mesh, bands at 42 k-points): 15 s on 16 vCPUs (AMD EPYC).", "r²SCAN single point with band energies (20 atoms, 3×3×3 k-mesh, bands at 4 k-points): 19 s on 4 vCPUs (AMD EPYC).", "r²SCAN+SOC single point with band energies (20 atoms, 3×3×3 k-mesh, with a search for the band edges over many further k-points): 37 s on 16 vCPUs (AMD EPYC).", "Together these used 19 vCPU-minutes."]}}